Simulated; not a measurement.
{"formula": "CdTe", "space_group": "P6_422", "property": "point defect", "of": {"defect": "O on Te's site"}, "method": {"name": "r²SCAN+rVV10 supercell at one k-point, searched from several starting structures in PBEsol, corrected for its size, and set against HSE06's band edges", "program": "VASP 6.6.1, with our DFT code for the band edges and the permittivity, and pydefect 0.10.1 for the correction"}, "notes": ["Charges from +2 to −2 were calculated, in a supercell of 54 atoms whose images lie 13.0 Å apart. There, at one mean-value k-point, away from Γ, VASP relaxed 18 defect structures with PBEsol, and then, with r²SCAN+rVV10, the best at each charge that the defect held. A relaxation stops, often at its first step in the second functional, once it is predicted to gain under 4 meV more in the first or 8 meV in the second, and that gain is counted. One that runs out of steps may have up to 50 meV left. The size correction (after Kumagai and Oba) uses a static permittivity of 17.2 to 17.9 by axis.", "An electron that might trap itself beside it wasn't sought. Only the nearest neighbours are listed, so longer bonds may be left out.", "The remaining notes are on the crystal's structure and ground state.", "A real form can lie above another if it is made at high pressure or temperature. DFT can also misrank two forms, as r²SCAN puts rutile above anatase, and hcp Co above bcc.", "Without spin–orbit coupling, a narrow gap in r²SCAN+rVV10 of a compound of Sb, Te, Hg or Tl can be too wide as well as too narrow."], "caution": "Some of these results are doubtful; see the notes after them.", "structure": {"cell": {"a": 4.526, "c": 10.426}, "sites": [["Cd", "3c", 0.5, 0, 0], ["Te", "3d", 0.5, 0, 0.5]], "relaxed_in": "r²SCAN+rVV10", "starting_structure": "a calculated one from the Materials Project"}, "values": {"stable_charges": null, "transition_levels": null, "formation_energy_with_fermi_level_at_valence_band_top_eV": null, "formation_energy_with_fermi_level_in_mid_gap_eV": null}, "ground_state": {"method": "r²SCAN+rVV10", "program": "our DFT code", "energy_above_hull_meV_per_atom": 72, "magnetic_order": "none"}, "notes_on_the_results": {"notes": ["The band edges are HSE06's, by our DFT code, 0.9 eV apart. Aligned by the mean electrostatic potential, HSE06's valence-band top lies 0.20 eV below r²SCAN+rVV10's, and its conduction-band bottom 0.09 eV above r²SCAN+rVV10's, whose gap is 0.63 eV with the supercell's settings. These values leave out spin–orbit coupling, which narrows the ground state's gap by 0.09 eV. Unless it is said below, a deep level stays put while those edges move, so its depth changes by that edge's shift.", "The defect's levels aren't settled, since at a charge of +2 the whole cell rearranged. Started from the same rearrangement, the perfect supercell gains nothing that matters in PBEsol, so the rearrangement is the defect's own, and reaches too far for this cell.", "The study goes on without counting those runs of the defect, so none of the numbers below is settled. That leaves no calculated state at a charge of +2, though one there may be stable. It may lie far lower, so any formation energy below may be far too high, and any charge beyond those that were calculated is a guess. The states that are counted give no level in the gap.", "At a charge of 0, it has 3 Cd at 2.13 to 2.19 Å, where Te had 4 Cd at 2.85 Å (of which 1 Cd is now 4.39 Å away), and lies 0.6 Å off the site, and 2 Cd atoms have moved 0.9 to 1.1 Å off their sites.", "Formation energy, not settled: 1.51 eV with the Fermi level in mid-gap (1.51 eV at the valence-band top and 1.51 eV at the conduction-band bottom), under the conditions of growth that favour the defect most, with chemical potentials, counted from the elements at 0 K, of −1.89 eV for O and −0.15 eV for Te, in equilibrium with solid CdO from the Materials Project.", "At a charge of +2 at least one starting structure didn't settle, or rearranged the whole cell, and is left out.", "These further numbers aren't settled. A state at a charge of +2 isn't counted, since the whole cell rearranged. If it is counted, then by r²SCAN+rVV10's own states, at +2, 0, −1 and −2, the uncounted state at a charge of +2 misses being stable by 0.52 eV.", "The remaining notes are on the crystal's structure and ground state.", "The crystal's relaxation began in space group P3_121 with 6 atoms in the primitive cell, and ended within 0.03 Å of the higher symmetry of space group P6_422.", "The crystal lies 72 meV per atom above another structure of this formula, a measured one (COD 9008840) in space group F-43m."], "on_the_method": {"known_error": "This sort of defect wasn't checked systematically, but donors' levels deeper than 0.1 eV were 0.4 eV from measured ones on average, and anion vacancies' 0.6 eV; formation energies were 0.5 eV off for Schottky and Frenkel pairs, nearly all in halides, and a like calculation of neutral oxygen vacancies was 0.8 eV off."}}, "run_times": {"this_property": ["Our DFT code, r²SCAN single point, 2 runs (6 atoms): 9 s (75 k-points) and 12 s (243 k-points) on 4 vCPUs (AMD EPYC).", "Our DFT code, r²SCAN single point with band energies, 2 runs (6 atoms, 144 k-points): 11 s (bands at 6 k-points) and 19 s (bands at 70 k-points) on 4 vCPUs (AMD EPYC).", "Our DFT code, HSE06 single point with band energies (6 atoms, 72 k-points, bands at 1 k-point): 45 s on 16 vCPUs (AMD EPYC).", "Our DFT code, r²SCAN single point with band energies (6 atoms, 144 k-points, bands at 4 k-points): 11 s on 4 vCPUs (AMD EPYC).", "Our DFT code, r²SCAN DFPT Γ-point phonons, permittivity and Born charges with their ground state (6 atoms, 144 k-points, further k-points of its own for the field's response): 56 s on 16 vCPUs (AMD EPYC).", "pydefect, finite-size charge corrections, 18 runs: 2 to 3 s each on 4 vCPUs (AMD EPYC), summing to 43 s.", "Its runs, timed or not, include those on the perfect crystal, and any on an element, but not those behind its hull of competing phases."]}}